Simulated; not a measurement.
{"formula": "Li2Sm2Ge3", "space_group": "Cmcm", "property": "electron–phonon coupling and superconductivity", "method": {"name": "Harmonic phonons and their coupling to the electrons by linear response in r²SCAN, without spin–orbit coupling, and then the isotropic Eliashberg equations, with an assumed μ* of 0.13, the conventional value (arXiv:cond-mat/9604124), which we take at the phonons' root mean square energy", "program": "our DFT code", "known_error": "In our tests on 39 superconductors it gave 0.3 to 5.5 times the measured transition temperature, and typically 1.3 times, on 20 its λ was typically 1.5 times the value inferred from experiment, and a few metals that hardly superconduct, or don't, got transitions of up to 12 K, but no crystal in those tests has 4f moments."}, "notes": ["The mesh of phonons stands for a supercell 11 Å wide. The electrons' smearing of 0.4 eV, with which the phonons were calculated, can hide a weak charge-density wave. For the sums over the Fermi surface, the phonons and their coupling were interpolated onto a much denser mesh.", "The 4f moments of Sm, which would break the pairs and could remove any transition, are left out.", "A transition temperature of zero means that none was found down to 0.1 K.", "The remaining notes are on the crystal's structure and ground state.", "Sm is calculated as trivalent, with its 4f electrons held in the core, so their moment and levels are left out. Its PAW file is pslibrary's, regenerated with an added f projector that was set by agreement with VASP."], "caution": "Some of these results are doubtful; see the notes after them.", "values": {"electron_phonon_coupling_lambda": 0.26, "lambda_by_the_element_that_moves": {"Li": 0.02, "Sm": 0.1, "Ge": 0.14}, "three_lowest_branches_share_of_lambda_percent": 10, "most_strongly_coupled_share_of_the_zone_that_gives_half_of_lambda_percent": 25, "superconducting_temperature_without_4f_moments_K": 0.0, "superconducting_temperature_at_other_mu_star_without_4f_moments_K": {"0.10": 0, "0.16": 0}, "superconducting_temperature_anisotropic_without_4f_moments_K": 0.0, "sommerfeld_coefficient_with_phonon_enhancement_mJ_per_K2_per_mol_of_formula_units": 3.9, "states_of_both_spins_at_fermi_level_per_eV_per_atom": 0.19, "plasma_energy_eV": 2.1, "root_mean_square_fermi_speed_1e6_m_per_s": 0.42, "coupling_weighted_logarithmic_mean_phonon_energy_meV": 15, "coupling_weighted_root_mean_square_phonon_energy_meV": 19, "lambda_times_mean_square_phonon_energy_meV2": 92, "phonon_energy_below_which_half_of_lambda_lies_meV": 15, "highest_phonon_energy_meV": 60}, "structure": {"cell": {"a": 4.384, "b": 18.517, "c": 6.863}, "sites": [["Li", "8f", 0, 0.1914, 0.0613], ["Sm", "4c", 0, 0.3426, 0.25], ["Sm", "4c", 0, 0.5528, 0.25], ["Ge", "4c", 0, 0.7204, 0.25], ["Ge", "8f", 0, 0.062, 0.567]], "relaxed_in": "r²SCAN", "starting_structure": "a measured one from the Crystallography Open Database"}, "ground_state": {"method": "r²SCAN", "program": "our DFT code", "energy_above_hull_meV_per_atom": 0, "magnetic_order_without_4f_moments": "none"}, "notes_on_the_results": {"notes": ["With an eighth of the points on the mesh for the Fermi surface, λ comes out 1% lower. The full mesh's density of states is within 3% of the converged one. The phonons' own mesh wasn't refined. At q = (0, 1, 0), q = (0, 1, 0.5), q = (0.5, 0.5, 0) and q = (0.5, 0.5, 0.5) in the reciprocal axes of the cell that is given, where a distortion would double the primitive cell, the phonons are merely interpolated, so an instability there could be missed."]}, "run_times": {"this_property": ["Our DFT code, r²SCAN single point (14 atoms, 36 k-points): 9 s on 4 vCPUs (Intel Xeon).", "Our DFT code, r²SCAN single point (14 atoms, 360 k-points): 5 s on 16 vCPUs (AMD EPYC).", "Our DFT code, r²SCAN relaxation, 2 runs (14 atoms, 4 steps): 7 s (162 k-points) and 15 s (80 k-points) on 16 vCPUs.", "Our DFT code, r²SCAN DFPT electron–phonon coupling with its ground state, Boltzmann resistivity and Eliashberg equations (14 atoms, 162 k-points, 6-point q-mesh, 3,072-point fine k- and q-mesh): 41 min on 60 vCPUs (Intel Xeon).", "Together these used 41 vCPU-hours."]}}